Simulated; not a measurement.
{"material": "amorphous Si₀.₉Hf₀.₁O₂ on Ge", "family": "amorphous insulators on silicon, germanium and other cubic channels", "design": {"channel": "Ge", "host": "Si", "guest": "Hf", "share": 0.1, "nitrogen": 0}, "what": "one cell of amorphous Si₀.₉Hf₀.₁O₂", "formula": "Hf4O76Si34", "method": "Quenched from the melt with the learned potential PET-MAD, which also gave the vibrations, and relaxed with its cell in r²SCAN (our DFT code). The gap with vibrations is from one snapshot, so its difference from the gap at rest is noisy. A gap is at Γ. It passes over one filled level for every 20 anions, and up to as many empty ones that are spread over fewer than ten atoms. The optical permittivity is from r²SCAN in VASP.", "check_against_measurements": {"summary": "This method failed its check, against internal photoemission from one group on 12 channels and photoemission from seven groups on silicon. Between channels, a change in the insulator's conduction edge over the channel's valence edge was 0.68 eV off (root mean square), where 0.5 was allowed and predicting no change gives 0.70. A change of insulator was 0.69 eV off for electrons, against 0.64, and 0.87 for holes, against 0.92. Without silica, both were about twice as far off as predicting no change. Against internal photoemission, the conduction edges of insulators other than silica lay 0.5 eV too low on silicon, on average, and 0.5 eV too high on germanium. Barriers for holes were 0.7 eV too high on average, and Al₂O₃'s and HfO₂'s on silicon 0.9 to 2.3 eV too high. Nine of the alloy channels weren't compared, SiGe among them. The channel's gap, which the barrier for electrons subtracts, is unchecked, as are the density, the permittivity and the bonds.", "properties": {}}, "caveats": ["By our own rule, a cell is partly crystallised if its cations' strongest Bragg peak is over half a perfect crystal's. Glassy ones have 0.15 to 0.4 of it, and some lie between.", "The hybrid's gaps of these glasses can miss those of real films by about 2 eV either way. Silica's is 9.9 eV against a measured 8.9 (Afanas'ev and Stesmans, 2000)."], "quench_ps": 13.8, "partly_crystallised": false, "density_g_cm3": 2.942, "optical_permittivity_zz": 2.335, "gap_ev": {"r2scan": 5.562, "hse06": 6.714, "dielectric_dependent_pbe0": 9.304, "dielectric_dependent_pbe0_with_vibrations": 8.87}, "cations": {"Hf": {"anions_around": 5.5, "median_bond_angstrom": 2.01}, "Si": {"anions_around": 4.0, "median_bond_angstrom": 1.621}}, "largest_force_left_ev_angstrom": 0.026, "structure_from_learned_potential": {"lattice_angstrom": [[11.729, 0.0, 0.0], [0.0, 11.729, 0.0], [0.0, 0.0, 11.729]], "sites_fractional": [["Si", 0.6572, 0.334, 0.2465], ["Si", 0.6411, 0.8731, 0.1563], ["Si", 0.7995, 0.28, 0.6044], ["Hf", 0.0834, 0.3482, 0.5487], ["Si", 0.7091, 0.9881, 0.8182], ["O", 0.4813, 0.4137, 0.5635], ["O", 0.9856, 0.9332, 0.2436], ["O", 0.4948, 0.0933, 0.6818], ["Si", 0.9424, 0.6367, 0.9132], ["O", 0.1872, 0.9501, 0.9467], ["O", 0.6059, 0.5992, 0.5832], ["O", 0.1818, 0.4948, 0.4858], ["Si", 0.8076, 0.5482, 0.2915], ["O", 0.9571, 0.7516, 0.4208], ["O", 0.5611, 0.8802, 0.2682], ["O", 0.1285, 0.1302, 0.8206], ["O", 0.3837, 0.8295, 0.3887], ["O", 0.4889, 0.1087, 0.9331], ["O", 0.2947, 0.554, 0.8892], ["Hf", 0.1479, 0.7988, 0.702], ["O", 0.2214, 0.6661, 0.3787], ["Si", 0.0379, 0.5356, 0.7065], ["Hf", 0.0403, 0.6076, 0.4289], ["Si", 0.4737, 0.0379, 0.0526], ["O", 0.9518, 0.8718, 0.0348], ["O", 0.0341, 0.616, 0.0138], ["O", 0.6382, 0.7534, 0.0848], ["O", 0.6549, 0.5315, 0.0333], ["O", 0.0007, 0.1966, 0.2396], ["Si", 0.3017, 0.4709, 0.1722], ["O", 0.8637, 0.0594, 0.0941], ["Si", 0.2587, 0.7951, 0.4296], ["Si", 0.5677, 0.3288, 0.4956], ["O", 0.7847, 0.7422, 0.5619], ["O", 0.9443, 0.1007, 0.6644], ["O", 0.7629, 0.4252, 0.2472], ["O", 0.1596, 0.8703, 0.3726], ["Si", 0.6823, 0.6766, 0.4981], ["O", 0.8681, 0.9476, 0.5048], ["Si", 0.2543, 0.8812, 0.0466], ["O", 0.5816, 0.3544, 0.3594], ["Si", 0.9266, 0.8771, 0.899], ["O", 0.7693, 0.1522, 0.5547], ["Si", 0.5991, 0.4078, 0.0068], ["Si", 0.1335, 0.6574, 0.099], ["O", 0.5248, 0.9814, 0.4768], ["O", 0.1406, 0.9985, 0.6374], ["O", 0.3852, 0.9282, 0.0425], ["O", 0.0964, 0.4134, 0.7051], ["Si", 0.1158, 0.1935, 0.3166], ["Si", 0.3017, 0.2028, 0.1245], ["O", 0.308, 0.3415, 0.1249], ["O", 0.6668, 0.3295, 0.9179], ["O", 0.1822, 0.5386, 0.1511], ["O", 0.2399, 0.792, 0.5632], ["O", 0.774, 0.8856, 0.1913], ["Si", 0.9002, 0.8136, 0.5304], ["O", 0.7284, 0.1171, 0.8637], ["O", 0.422, 0.1327, 0.1407], ["O", 0.4789, 0.43, 0.9446], ["O", 0.7958, 0.6322, 0.1833], ["O", 0.6894, 0.3489, 0.5572], ["O", 0.9455, 0.5446, 0.8114], ["O", 0.7264, 0.2163, 0.2297], ["O", 0.3267, 0.4717, 0.3077], ["O", 0.3996, 0.5941, 0.4798], ["O", 0.8042, 0.2875, 0.7442], ["O", 0.1671, 0.2115, 0.5992], ["Si", 0.5164, 0.868, 0.3975], ["Si", 0.3596, 0.6553, 0.8114], ["Si", 0.4641, 0.0854, 0.5463], ["O", 0.0825, 0.7316, 0.2064], ["O", 0.1302, 0.6362, 0.7179], ["O", 0.2944, 0.7729, 0.793], ["O", 0.9932, 0.8103, 0.6293], ["O", 0.7323, 0.5965, 0.3966], ["O", 0.4107, 0.5942, 0.6976], ["Si", 0.7238, 0.6452, 0.0659], ["Si", 0.0525, 0.0558, 0.7335], ["Si", 0.4102, 0.5469, 0.9688], ["Si", 0.4722, 0.0455, 0.8096], ["O", 0.3279, 0.0661, 0.5264], ["O", 0.3936, 0.5501, 0.1058], ["O", 0.8166, 0.6586, 0.9643], ["O", 0.3332, 0.035, 0.8117], ["O", 0.8642, 0.2636, 0.9757], ["O", 0.5751, 0.9499, 0.8212], ["O", 0.2548, 0.1609, 0.9999], ["O", 0.228, 0.744, 0.04], ["O", 0.5105, 0.2039, 0.4968], ["O", 0.1989, 0.9214, 0.1658], ["Si", 0.8341, 0.0412, 0.5996], ["Si", 0.2891, 0.546, 0.416], ["Hf", 0.8687, 0.2139, 0.1398], ["Si", 0.4769, 0.5505, 0.5869], ["O", 0.1276, 0.0925, 0.416], ["O", 0.5938, 0.7702, 0.4515], ["O", 0.0037, 0.9563, 0.816], ["O", 0.2204, 0.1684, 0.2286], ["O", 0.918, 0.3191, 0.5495], ["O", 0.5813, 0.351, 0.132], ["O", 0.4655, 0.6602, 0.9073], ["Si", 0.1931, 0.092, 0.5386], ["Si", 0.1039, 0.8644, 0.2476], ["O", 0.7529, 0.9759, 0.6886], ["O", 0.9768, 0.7571, 0.853], ["Si", 0.2294, 0.0734, 0.8969], ["O", 0.7915, 0.902, 0.8891], ["Si", 0.7708, 0.25, 0.8738], ["Si", 0.8918, 0.936, 0.1429], ["O", 0.9398, 0.529, 0.3257], ["O", 0.9829, 0.5498, 0.5755], ["O", 0.5962, 0.982, 0.0826], ["O", 0.1229, 0.3116, 0.3831]]}, "structure_after_r2scan": {"lattice_angstrom": [[11.546, 0.046, 0.05], [0.046, 12.167, -0.327], [0.05, -0.327, 11.601]], "sites_fractional": [["Si", 0.657, 0.344, 0.2447], ["Si", 0.639, 0.8678, 0.1573], ["Si", 0.802, 0.2692, 0.597], ["Hf", 0.0835, 0.3548, 0.5433], ["Si", 0.7038, 0.988, 0.8035], ["O", 0.4876, 0.421, 0.5635], ["O", 0.9847, 0.9334, 0.2402], ["O", 0.4852, 0.0916, 0.6862], ["Si", 0.943, 0.6418, 0.9146], ["O", 0.1824, 0.9561, 0.9688], ["O", 0.6015, 0.612, 0.5906], ["O", 0.1751, 0.5026, 0.4853], ["Si", 0.8059, 0.5572, 0.3008], ["O", 0.9299, 0.7448, 0.3968], ["O", 0.5619, 0.8753, 0.2738], ["O", 0.1221, 0.1126, 0.8298], ["O", 0.3759, 0.8341, 0.3939], ["O", 0.4907, 0.0987, 0.9341], ["O", 0.296, 0.554, 0.8962], ["Hf", 0.1424, 0.7821, 0.7145], ["O", 0.2138, 0.6731, 0.3946], ["Si", 0.039, 0.5263, 0.7142], ["Hf", 0.0303, 0.6193, 0.4559], ["Si", 0.4794, 0.0394, 0.0568], ["O", 0.9544, 0.8776, 0.0196], ["O", 0.0439, 0.636, 0.0073], ["O", 0.6324, 0.7459, 0.0905], ["O", 0.6667, 0.5297, 0.0293], ["O", 0.0096, 0.1949, 0.2233], ["Si", 0.3038, 0.4764, 0.1659], ["O", 0.855, 0.0518, 0.0972], ["Si", 0.252, 0.8007, 0.4442], ["Si", 0.565, 0.3257, 0.4951], ["O", 0.7801, 0.7546, 0.5705], ["O", 0.9288, 0.0859, 0.6946], ["O", 0.7535, 0.4386, 0.261], ["O", 0.1465, 0.8698, 0.3915], ["Si", 0.6735, 0.6899, 0.5071], ["O", 0.8913, 0.94, 0.5171], ["Si", 0.2567, 0.8883, 0.0615], ["O", 0.574, 0.3431, 0.3575], ["Si", 0.932, 0.873, 0.8827], ["O", 0.7866, 0.1432, 0.5399], ["Si", 0.6061, 0.4107, 0.0058], ["Si", 0.1441, 0.6683, 0.098], ["O", 0.5222, 0.9893, 0.475], ["O", 0.1306, 0.0128, 0.6152], ["O", 0.3863, 0.9374, 0.052], ["O", 0.1039, 0.4113, 0.7081], ["Si", 0.1206, 0.1976, 0.3078], ["Si", 0.3126, 0.2127, 0.1216], ["O", 0.3105, 0.3474, 0.1196], ["O", 0.6772, 0.3225, 0.9258], ["O", 0.1891, 0.5496, 0.1386], ["O", 0.2456, 0.802, 0.581], ["O", 0.7764, 0.8773, 0.1822], ["Si", 0.8986, 0.8069, 0.5181], ["O", 0.7193, 0.1126, 0.8568], ["O", 0.435, 0.1449, 0.1395], ["O", 0.4899, 0.4341, 0.9343], ["O", 0.799, 0.6299, 0.1881], ["O", 0.6918, 0.3353, 0.5511], ["O", 0.9462, 0.5397, 0.8215], ["O", 0.7327, 0.234, 0.2149], ["O", 0.3187, 0.4829, 0.3035], ["O", 0.3989, 0.5931, 0.4808], ["O", 0.7986, 0.2742, 0.7379], ["O", 0.1625, 0.2207, 0.5917], ["Si", 0.5106, 0.8717, 0.4033], ["Si", 0.3566, 0.6515, 0.8196], ["Si", 0.4591, 0.0912, 0.5478], ["O", 0.0887, 0.7391, 0.2082], ["O", 0.1315, 0.6257, 0.7211], ["O", 0.2864, 0.7639, 0.8074], ["O", 0.0098, 0.7618, 0.5902], ["O", 0.7214, 0.6121, 0.4002], ["O", 0.4026, 0.5915, 0.7], ["Si", 0.7255, 0.6442, 0.072], ["Si", 0.0544, 0.0448, 0.7294], ["Si", 0.4183, 0.5462, 0.9675], ["Si", 0.4673, 0.0365, 0.8086], ["O", 0.3233, 0.0749, 0.5199], ["O", 0.4049, 0.547, 0.1066], ["O", 0.8185, 0.6695, 0.9712], ["O", 0.3279, 0.017, 0.8168], ["O", 0.8764, 0.2411, 0.9605], ["O", 0.5713, 0.943, 0.8127], ["O", 0.2616, 0.1632, 0.9982], ["O", 0.2391, 0.7543, 0.0456], ["O", 0.5051, 0.2078, 0.5084], ["O", 0.2062, 0.9223, 0.1883], ["Si", 0.8342, 0.037, 0.5994], ["Si", 0.2824, 0.5546, 0.4178], ["Hf", 0.8748, 0.2043, 0.1261], ["Si", 0.4763, 0.5533, 0.5877], ["O", 0.1262, 0.0996, 0.4011], ["O", 0.5832, 0.7812, 0.4672], ["O", 0.0288, 0.9251, 0.7905], ["O", 0.2339, 0.1776, 0.2264], ["O", 0.9213, 0.3117, 0.548], ["O", 0.5787, 0.3655, 0.1322], ["O", 0.4688, 0.6568, 0.9099], ["Si", 0.1866, 0.1033, 0.5278], ["Si", 0.1029, 0.8662, 0.2593], ["O", 0.7302, 0.9821, 0.6672], ["O", 0.9703, 0.7494, 0.8378], ["Si", 0.227, 0.0654, 0.9064], ["O", 0.8015, 0.91, 0.8601], ["Si", 0.772, 0.2377, 0.8675], ["Si", 0.8921, 0.9337, 0.1373], ["O", 0.9371, 0.5348, 0.3435], ["O", 0.9754, 0.5341, 0.5872], ["O", 0.5981, 0.9751, 0.0879], ["O", 0.1235, 0.3136, 0.3774]]}, "run_times": ["r²SCAN and HSE06 on the channel's crystal in our DFT code (8 atoms): 44 s on 16 vCPUs (Intel Xeon).", "melt, quench and vibrations of the glass with PET-MAD, 6 runs (114 atoms): 2,569 to 2,647 s each on 4 vCPUs (AMD EPYC).", "r²SCAN relaxation of the glass in our DFT code, 6 runs (114 atoms): 123 to 323 s each on 16 vCPUs (AMD EPYC, Intel Xeon).", "levels of the glass in our DFT code, once with HSE06 and twice with dielectric-dependent PBE0, 6 runs (114 atoms): 223 to 369 s each on 16 vCPUs (AMD EPYC, Intel Xeon).", "melt and quench of the insulator on the channel with PET-MAD, 10 runs (245 atoms): 665 to 1,480 s each on 16 vCPUs (AMD EPYC, Intel Xeon).", "r²SCAN relaxation of the stack in our DFT code, 10 runs (245 atoms): 317 to 953 s each on 16 vCPUs (AMD EPYC, Intel Xeon)."]}